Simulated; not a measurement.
{"formula": "Sr4YMg5", "space_group": "P4/mmm", "property": "orbital make-up of the electronic states", "method": {"name": "r²SCAN, with Löwdin's projections of the states", "program": "our DFT code", "known_error": "In our tests on 61 crystals, our DFT code and VASP agreed within 0.05 eV on a centre and 1 point on a share nine times in ten, but another choice of orbitals often changes a share by 10 to 60% of itself, and typically moves a centre by 0.1 eV, or by 0.3 for an early metal's d and 0.7 for a metal's p."}, "notes": ["Our DFT code projects the states on free atoms' orbitals, made orthogonal by Löwdin's method, and our own script averages over energy, so counts and shares are approximate.", "A shell's centre is the mean energy of the middle 80% of its filled states, over all its element's atoms, and its marks are the means around their 10% and 90% points. Its count includes its share of the bonds, so a formally empty shell has one too.", "Energies are from the Fermi level, and states are counted down to −17 eV. A shell may have gaps between its marks, so its centre is a mean and needn't be a level. Weight in a distant band can pull a mark far out, and the centre too.", "Densities of states are of both spins, and are converged to about 5%, except beside narrow peaks and in dips. Those at the Fermi level are averaged over about 0.1 eV, so beside a steep edge they take in its tail.", "The rest of the states lies in shells that aren't named, such as most elements' outer s, or in no orbital, as between the atoms. Most metals' empty p shells aren't projected on, so their neighbours' counts and shares take in part of that weight.", "The empty d shell of Sr is projected on for the shares, and not for the counts.", "The d shells of Sr and Y are wide enough to take in part of the neighbours' states, so their weight in the filled states and at the Fermi level can be too high."], "caution": "The crystal's structure or ground state is in some doubt; see the notes after the results.", "values": {"filled_shells": {"Y 4d": {"electrons_per_atom": 2.6, "centre_eV": -0.99, "lower_mark_eV": -2.6, "upper_mark_eV": -0.2}}, "states_at_the_fermi_level_per_eV_per_atom": 0.84, "mean_states_per_eV_per_atom_in_ranges_from_the_fermi_level": {"−1.5 to 0 eV": 0.67, "−0.3 to 0 eV": 0.88, "0 to 0.3 eV": 0.77, "0 to 1.5 eV": 0.69}, "shares_at_the_fermi_level_percent": {"Sr 4d": 47, "Y 4d": 15, "the rest": 38}, "states_at_the_fermi_level_per_eV_per_atom_of_its_element": {"Sr 4d": 0.99, "Y 4d": 1.27}}, "structure": {"cell": {"a": 4.067, "c": 21.039}, "sites": [["Sr", "2g", 0, 0, 0.1874], ["Sr", "2g", 0, 0, 0.3961], ["Y", "1a", 0, 0, 0], ["Mg", "1d", 0.5, 0.5, 0.5], ["Mg", "2h", 0.5, 0.5, 0.0808], ["Mg", "2h", 0.5, 0.5, 0.2924]], "relaxed_in": "r²SCAN", "starting_structure": "a calculated one from the Alexandria database"}, "ground_state": {"method": "r²SCAN", "program": "our DFT code", "energy_above_hull_meV_per_atom": 41, "magnetic_order": "ferromagnetic", "kind_of_order_is_decided_in_this_method": false}, "notes_on_the_results": {"notes": ["Within 1.5 eV of the Fermi level the density of states, per eV and atom and averaged over about 0.1 eV, is highest (1.07) at −0.45 eV. It stays above half of that from −0.93 to +1.38 eV. Within 1.5 eV of the Fermi level it is lowest (0.34) at the lower end of that range.", "The remaining notes are on the crystal's structure and ground state.", "The magnetic order is undecided, since a rougher run with opposed spins, which are slight within the atomic spheres, ended near or below parallel spins and wasn't followed up. DFT often gives a metal weak moments that the real one lacks, so this one's may not be real."]}, "run_times": {"this_property": ["Our DFT code, r²SCAN single point with density of states, 6 runs (10 atoms, 1,024-point k-mesh for the density of states, spin-polarised): from 43 s (507 k-points) to 72 s (243 k-points) on 16 vCPUs (AMD EPYC), summing to 5.2 min.", "Of these, the runs added for the analysis of the shells (methods run: r²SCAN) used 44 vCPU-minutes.", "Of these, the runs added for the analysis of the Fermi level (methods run: r²SCAN) used 40 vCPU-minutes.", "A calculation may also rest on runs that weren't added for it."]}}